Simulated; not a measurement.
{"formula": "Pb2SICl", "space_group": "P3m1", "property": "refractive index and optical absorption", "method": {"name": "r²SCAN with spin–orbit coupling, by independent particles, with the shift that would give HSE06's gap without the coupling, and without excitons, local fields or phonons", "program": "dft", "known_error": "In our tests it missed 15 measured gaps of compounds of Tl, Pb or Bi by 0.4 eV on average, mostly too low, and eight refractive indices were 4% too high."}, "notes": ["Each transition is smeared by 0.1 eV, which limits how well an onset is placed.", "In our tests on five halides of Tl or Pb, HSE06's gap with the coupling was 0.4 to 1.0 eV narrower than the measured one.", "The remaining notes are on the crystal's structure and ground state.", "Without spin–orbit coupling, the gap in r²SCAN+rVV10 of a compound of Pb, Bi or Po can be far wider than the real one, as it is in PbTe and Bi₂Te₃.", "With spin–orbit coupling a gap in r²SCAN+rVV10 is usually too narrow, so it needn't be nearer the real one than the gap without."], "caution": "Some of these results are doubtful; see the notes after them.", "structure": {"cell": {"a": 4.851, "c": 7.911}, "sites": [["Pb", "1a", 0, 0, 0], ["Pb", "1b", "1/3", "2/3", 0.4494], ["S", "1a", 0, 0, 0.3434], ["I", "1c", "2/3", "1/3", 0.7283], ["Cl", "1b", "1/3", "2/3", 0.0697]], "relaxed_in": "r²SCAN+rVV10", "starting_structure": "a calculated one from the Alexandria database"}, "values": {"refractive_index_at_long_wavelengths": 2.63, "electronic_permittivity": 6.91, "refractive_index_at_589_nm": 3.0, "refractive_index_at_589_nm_by_polarisation": {"across c": 2.98, "along c": 3.04}, "birefringence_at_long_wavelengths": 0.03, "birefringence_at_589_nm": 0.055, "abbe_number": null, "onset_of_direct_absorption_at_1_per_μm_eV": 2.28, "onset_above_band_gap_eV": 0.59, "onset_of_direct_absorption_at_10_per_μm_eV": 2.76, "direct_absorption_at_589_nm_per_μm": 0.63, "efficiency_of_an_ideal_solar_cell_0.5_μm_thick_by_direct_absorption_percent": 13.4}, "ground_state": {"method": "r²SCAN+rVV10", "program": "dft", "energy_above_hull_meV_per_atom": 76, "magnetic_order": "none"}, "notes_on_the_results": {"notes": ["Every transition is moved up by 0.37 eV, which without the coupling would make the least direct gap 2.71 eV, as in HSE06. The coupling narrows r²SCAN's least direct gap by 0.70 eV, to 1.64 eV, which the shift makes 2.01 eV. It narrows r²SCAN's band gap by 0.70 eV, and the same change turns the 2.40 eV in HSE06 into 1.70 eV.", "Some polarisation reaches 1 per μm at 2.15 eV, and at 2.38 eV all of them do, a spread of 0.23 eV. By axis, it is first reached at 2.38 eV across c and 2.15 eV along c.", "Up to 9 eV, the mean ε₂, smoothed by 0.1 eV, has peaks of 8.4 at 3.7 eV and 8.3 at 5.0 eV.", "Light of 589 nm lies above the direct gap, so the index there is the real part of a complex one, which we haven't tested and which can change fast with the wavelength. The mean index rises by 0.4449 from 656 to 486 nm, for an Abbe number of 4.5, which doesn't count, since the crystal absorbs at or near those wavelengths.", "Sunlight (AM1.5G) offers 22.5 mA/cm² above the band gap of 1.70 eV, of which a film 500 nm thick on a mirror, with no reflection at its front, absorbs 10.5 by direct transitions. With only the radiative loss of a perfect absorber with that gap, a film's efficiency would be 13.4%. With so indirect a gap a real film also absorbs with a phonon's help, as silicon does, and could be far more efficient.", "Without the coupling, by the same functional and shift, absorption would reach 1 per μm at 2.89 eV, which is 0.49 eV above its band gap of 2.40 eV; the spread between polarisations would be 0.33 eV; the index at 589 nm would be 2.75; a film's efficiency would be 5.4%."]}, "run_times": {"this_property": ["r²SCAN single point, 2 runs (5 atoms): 8 s (75 k-points) and 10 s (288 k-points) on 4 vCPUs (Intel Xeon).", "r²SCAN single point with band energies, 2 runs (5 atoms, 75 k-points): 9 s (bands at 15 k-points) and 20 s (bands at 69 k-points) on 4 vCPUs (Intel Xeon).", "HSE06 single point with band energies (5 atoms, 75 k-points, bands at 6 k-points): 15 s on 16 vCPUs (Intel Xeon).", "r²SCAN+SOC single point with band energies (5 atoms, 75 k-points, with a search for the band edges over many further k-points): 8 s on 16 vCPUs (Intel Xeon).", "r²SCAN+SOC single point with independent-particle optics (5 atoms, 144 k-points, 18,000-point k-mesh for the optics, 116 bands): 12 min on 16 vCPUs (Intel Xeon).", "r²SCAN single point with independent-particle optics (5 atoms, 144 k-points, 18,000-point k-mesh for the optics, 58 bands): 1.9 min on 16 vCPUs (Intel Xeon).", "r²SCAN single point with independent-particle optics (5 atoms, 144 k-points, 58 bands, k·p interpolation between the k-points): 33 s on 4 vCPUs (Intel Xeon).", "Together these used 3.8 vCPU-hours."]}}